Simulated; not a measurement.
{"material": "amorphous In₅₄Sn₃₁Si₁₅ oxide", "family": "amorphous oxide semiconductors", "design": {"base": "In", "second": "Si", "second_percent": 15, "third": "Sn", "third_percent": 31, "fourth": null, "fourth_percent": 0}, "nominal_atomic_percent": {"In": 19.78, "O": 63.37, "Si": 5.49, "Sn": 11.36}, "method": "One cell of this glass, which learned potentials quenched from the melt and DFT then relaxed. One cell's values scatter about the glass's. Springs kept the hot anions from pairing. So fast a quench leaves more disorder than a real glass has, and the composition may really crystallise or unmix. VASP then calculated the cells in r²SCAN+rVV10 at one k-point, without spin. A cell counts as relaxed if no force is over 0.15 eV/Å. A learned potential proposes how the ions follow a strain or a field, and directions in which it slides are pinned. That can leave one cell's modulus a fifth too high. The moduli are Voigt's averages, an upper bound. Neighbours are counted within 1.32 times the cation's usual distance to its three nearest anions, and their means are over the cations. The mean bond length averages each kind of bond's median. The formation energy is from the elements' crystals and molecules, whose runs had their own cutoff and k-meshes, with no correction. The electrons' responses are plain r²SCAN's. ε∞ is from our DFT code, by perturbation theory on a 3×3×3 mesh, with the cells as VASP had relaxed them. The ions' part of κ is VASP's, with Born charges from a finite field at one k-point. The spectrum is VASP's, of independent electrons on a 3×3×3 mesh, with the empty bands raised by HSE06's shift. Tauc's line is fitted where α is 30,000 to 200,000 per cm, and no gap is given where it ends well below the cells' lowest transitions. The index is at 633 nm, from our DFT code's ε∞, with that spectrum's dispersion.", "check_against_measurements": {"summary": "Against measurements on dense films and bulk glasses of oxides and oxynitrides, this method's mean error, and its root-mean-square error in a change, were: density 1% low and 5% (45 cases); Young's modulus 18% low and 21% (29 cases); index 1% high and 3% (34 cases); dielectric constant κ 3% low and 37% (76 cases); Tauc gap 13% low and 23% (31 cases, and 1 with no value). Over amorphous materials of all sorts, they were 1% high and 2% for 50 bond lengths, and 1% high and 13% for 53 coordination numbers. No formation energy or thermal conductivity was compared. Those cases had ε∞ from VASP's finite field at one k-point, so the index and κ with our DFT code's ε∞ haven't been compared with measurements.", "properties": {"density": {"bar": "met", "least_change_taken_as_resolved": "12%"}, "Young's modulus": {"bar": "missed, with an error in a change of 21% (23% among films), against a bar of 11% and 64% for predicting no change", "least_change_taken_as_resolved": "26%"}, "refractive index": {"bar": "missed, with an error in a change of 4.1% among films, against a bar of 3.5% and 19% for predicting no change", "least_change_taken_as_resolved": "7%"}, "dielectric constant κ": {"bar": "missed, with an error in a change of 37% (45% among films), against a bar of 15% and 90% for predicting no change", "least_change_taken_as_resolved": "57%"}, "mean bond length": {"bar": "missed, with an error in a change of 2.7% among films, against a bar of 2% and 22% for predicting no change", "least_change_taken_as_resolved": "4%"}, "mean coordination number": {"bar": "missed, with an error in a change of 13% (15% among films), against a bar of 10% and 69% for predicting no change", "least_change_taken_as_resolved": "17%"}}}, "atoms_in_the_cell": {"In": 20, "O": 64, "Si": 5, "Sn": 12}, "density_g_per_cm3": 6.162, "youngs_modulus_gpa": 108.066, "mean_coordination": 5.432, "mean_bond_length_angstrom": 2.072, "formation_energy_ev_per_atom": -1.928, "static_dielectric_constant": 14.283, "refractive_index": 2.058, "bulk_modulus_gpa": 95.719, "shear_modulus_gpa": 41.189, "electronic_dielectric_constant": 4.043, "hse06_gap_between_levels_at_gamma_ev": 2.429, "failures": [], "structure_from_the_learned_potential": {"cubic_cell_side_angstrom": 10.982, "positions_angstrom": {"In": [[0.653, 6.652, 10.873], [4.301, 0.969, 1.189], [10.707, 8.763, 2.341], [8.734, 7.059, 7.063], [6.111, 6.424, 9.09], [5.239, 1.819, 6.744], [3.025, 8.721, 0.767], [3.71, 6.275, 6.395], [1.843, 3.01, 10.431], [5.181, 9.11, 6.525], [9.149, 3.383, 0.334], [4.33, 3.743, 4.079], [0.654, 2.97, 4.06], [10.962, 0.133, 0.164], [7.883, 7.984, 3.668], [8.525, 0.076, 7.842], [0.549, 6.006, 6.541], [0.468, 1.202, 7.399], [8.832, 8.723, 9.882], [7.748, 0.144, 1.012]], "O": [[9.465, 9.129, 7.757], [9.363, 9.368, 4.09], [6.192, 0.987, 10.618], [6.864, 6.691, 0.229], [5.946, 0.18, 2.099], [9.75, 10.764, 1.923], [10.34, 8.302, 0.223], [0.721, 0.887, 3.872], [3.465, 9.196, 2.851], [6.86, 2.575, 8.096], [7.646, 0.823, 4.112], [4.981, 8.117, 1.372], [6.908, 3.943, 10.865], [5.949, 3.617, 2.683], [6.431, 6.613, 2.964], [0.183, 2.234, 0.332], [9.534, 7.03, 2.705], [5.24, 5.091, 5.486], [3.576, 3.083, 6.234], [3.79, 10.452, 10.829], [7.122, 5.147, 7.426], [9.52, 4.148, 9.526], [4.416, 5.104, 0.87], [1.863, 2.588, 8.386], [4.651, 4.559, 9.246], [7.59, 8.938, 1.532], [3.917, 9.573, 8.226], [9.987, 0.074, 5.992], [2.402, 3.736, 3.204], [8.251, 2.083, 1.652], [5.684, 2.219, 4.725], [6.139, 9.151, 4.28], [7.692, 4.077, 5.16], [8.924, 10.811, 10.154], [9.516, 1.888, 7.832], [10.2, 7.392, 5.64], [2.282, 5.058, 7.499], [8.424, 4.634, 2.316], [10.419, 5.23, 0.854], [4.537, 1.433, 8.638], [10.981, 4.956, 3.382], [1.373, 10.111, 1.514], [3.907, 5.948, 3.281], [9.635, 2.434, 4.019], [4.695, 0.003, 5.752], [8.096, 7.071, 8.971], [6.555, 10.419, 7.774], [1.188, 7.942, 7.311], [3.617, 0.93, 3.201], [1.483, 10.463, 6.745], [0.944, 3.045, 6.142], [4.179, 6.947, 9.968], [1.515, 7.156, 1.806], [1.982, 5.879, 5.112], [0.841, 10.928, 9.25], [7.418, 6.783, 5.45], [1.836, 8.218, 10.11], [3.792, 2.568, 0.045], [6.418, 9.063, 10.233], [3.895, 8.009, 5.273], [2.174, 5.112, 10.462], [0.963, 9.114, 4.174], [9.76, 5.119, 6.999], [5.319, 7.208, 7.371]], "Si": [[3.814, 5.455, 10.409], [6.82, 5.283, 5.792], [2.253, 3.477, 7.064], [9.817, 5.497, 2.348], [6.418, 8.218, 0.666]], "Sn": [[1.955, 9.399, 8.489], [2.137, 10.547, 3.414], [8.596, 3.713, 7.88], [1.957, 5.743, 3.151], [10.968, 9.201, 5.99], [5.637, 0.233, 4.025], [5.23, 10.592, 9.387], [6.317, 5.164, 1.473], [7.672, 2.864, 3.534], [9.629, 0.394, 3.951], [5.587, 2.807, 9.804], [4.756, 7.759, 3.462]]}}, "structure_relaxed_by_dft": {"cubic_cell_side_angstrom": 10.96, "positions_angstrom": {"In": [[0.641, 6.64, 10.831], [4.281, 0.976, 1.196], [10.694, 8.751, 2.332], [8.714, 7.064, 7.048], [6.111, 6.395, 9.081], [5.23, 1.808, 6.728], [3.021, 8.699, 0.767], [3.704, 6.265, 6.407], [1.828, 3.001, 10.411], [5.199, 9.086, 6.509], [9.122, 3.375, 0.336], [4.309, 3.722, 4.065], [0.642, 2.973, 4.053], [10.941, 0.128, 0.159], [7.871, 7.967, 3.665], [8.509, 0.092, 7.835], [0.546, 5.978, 6.523], [0.476, 1.197, 7.373], [8.808, 8.707, 9.864], [7.731, 0.146, 1.015]], "O": [[9.438, 9.115, 7.742], [9.349, 9.351, 4.094], [6.19, 0.982, 10.59], [6.862, 6.674, 0.233], [5.924, 0.169, 2.091], [9.733, 10.75, 1.921], [10.317, 8.29, 0.224], [0.719, 0.89, 3.877], [3.487, 9.209, 2.859], [6.854, 2.551, 8.081], [7.628, 0.811, 4.108], [4.972, 8.098, 1.372], [6.886, 3.939, 10.834], [5.925, 3.597, 2.669], [6.418, 6.593, 2.968], [0.171, 2.225, 0.341], [9.509, 7.027, 2.684], [5.217, 5.083, 5.467], [3.571, 3.075, 6.214], [3.785, 10.43, 10.813], [7.091, 5.124, 7.424], [9.511, 4.14, 9.51], [4.397, 5.09, 0.863], [1.868, 2.57, 8.372], [4.636, 4.549, 9.214], [7.579, 8.926, 1.533], [3.919, 9.546, 8.203], [9.965, 0.074, 5.986], [2.386, 3.724, 3.176], [8.218, 2.081, 1.654], [5.682, 2.213, 4.716], [6.137, 9.132, 4.282], [7.679, 4.072, 5.155], [8.909, 10.798, 10.131], [9.509, 1.896, 7.802], [10.182, 7.368, 5.614], [2.277, 5.051, 7.497], [8.394, 4.628, 2.314], [10.409, 5.212, 0.857], [4.521, 1.423, 8.615], [10.95, 4.956, 3.386], [1.39, 10.113, 1.514], [3.896, 5.941, 3.256], [9.607, 2.44, 4.016], [4.673, 10.954, 5.739], [8.102, 7.037, 8.965], [6.543, 10.404, 7.75], [1.183, 7.911, 7.304], [3.61, 0.959, 3.212], [1.497, 10.44, 6.71], [0.941, 3.048, 6.13], [4.175, 6.942, 9.946], [1.512, 7.153, 1.792], [1.982, 5.864, 5.099], [0.839, 10.904, 9.223], [7.397, 6.777, 5.447], [1.83, 8.204, 10.084], [3.779, 2.561, 0.038], [6.413, 9.04, 10.205], [3.889, 7.988, 5.274], [2.157, 5.103, 10.434], [0.972, 9.088, 4.159], [9.731, 5.119, 6.993], [5.332, 7.194, 7.365]], "Si": [[3.796, 5.446, 10.377], [6.796, 5.274, 5.789], [2.253, 3.47, 7.056], [9.79, 5.487, 2.344], [6.409, 8.2, 0.665]], "Sn": [[1.959, 9.379, 8.461], [2.141, 10.538, 3.422], [8.579, 3.707, 7.863], [1.948, 5.734, 3.138], [10.947, 9.177, 5.967], [5.623, 0.224, 4.016], [5.219, 10.568, 9.368], [6.297, 5.154, 1.473], [7.649, 2.86, 3.534], [9.612, 0.399, 3.947], [5.57, 2.795, 9.78], [4.746, 7.742, 3.465]]}}, "run_times": ["r²SCAN response to a field in our DFT code, 4 runs (101 atoms): 29 to 34 s each on one H100."]}